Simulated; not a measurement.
{"formula": "MnFeTi2O6", "space_group": "P1", "property": "infrared spectrum", "method": {"name": "PBEsol+U (U = 3.5 eV on Fe and 3.9 eV on Mn), from the harmonic vibrations at Γ and the Born charges", "program": "dft", "known_error": "In our tests of r²SCAN on 200 measured infrared and Raman lines of 41 crystals, half of the frequencies were within 1.6% and nine in ten within 7%, soft ones worst, but no intensity was compared with a measurement; none of those tests was in PBEsol+U."}, "notes": ["By symmetry, the optical modes are 27A, seen in both Raman and infrared spectra.", "The remaining notes are on the crystal's structure and ground state.", "In our tests on oxides, the gap in r²SCAN with a U missed measured ones by 0.5 eV on average, and was about as often too wide as too narrow.", "r²SCAN+U can choose the wrong magnetic order, or give one to a crystal that really has none."], "caution": "Some of these results are doubtful; see the notes after them.", "values": {"infrared_active_lines": 27, "strongest_line_cm-1": 518, "its_intensity_km_per_mol": 1828, "total_intensity_km_per_mol": 12335, "highest_polar_longitudinal_frequency_cm-1": 739, "lines": [{"frequency_cm-1": 162, "symmetry": "A", "relative_intensity": 2, "raman_active": true, "kinetic_energy": "Mn 54%, Fe 32%"}, {"frequency_cm-1": 235, "symmetry": "A", "relative_intensity": 35, "raman_active": true, "kinetic_energy": "Fe 38%, O 35%, Ti 17%"}, {"frequency_cm-1": 271, "symmetry": "A", "relative_intensity": 60, "raman_active": true, "kinetic_energy": "O 78%, Ti 16%"}, {"frequency_cm-1": 281, "symmetry": "A", "relative_intensity": 82, "raman_active": true, "kinetic_energy": "O 76%, Ti 18%", "motion": "stretches Ti–O"}, {"frequency_cm-1": 383, "symmetry": "A", "relative_intensity": 60, "raman_active": true, "kinetic_energy": "O 90%"}, {"frequency_cm-1": 397, "symmetry": "A", "relative_intensity": 67, "raman_active": true, "kinetic_energy": "O 93%", "motion": "stretches Ti–O"}, {"frequency_cm-1": 476, "symmetry": "A", "relative_intensity": 71, "raman_active": true, "kinetic_energy": "O 65%, Ti 34%", "motion": "stretches Ti–O"}, {"frequency_cm-1": 497, "symmetry": "A", "relative_intensity": 84, "raman_active": true, "kinetic_energy": "O 87%", "motion": "stretches Ti–O"}, {"frequency_cm-1": 518, "symmetry": "A", "relative_intensity": 100, "raman_active": true, "kinetic_energy": "O 84%, Ti 16%", "motion": "stretches Ti–O"}, {"frequency_cm-1": 675, "symmetry": "A", "relative_intensity": 9, "raman_active": true, "kinetic_energy": "O 97%", "motion": "stretches Ti–O"}], "all_absorbing_lines_cm-1": [162, 188, 190, 201, 212, 231, 235, 246, 263, 271, 281, 315, 323, 350, 360, 383, 397, 448, 454, 460, 476, 497, 518, 589, 594, 665, 675], "their_relative_intensities": [2, 7, 1, 7, 12, 7, 35, 2, 33, 60, 82, 3, 1, 2, 7, 60, 67, 3, 6, 0, 71, 84, 100, 1, 0, 14, 9]}, "structure": {"cell": {"a": 5.11, "b": 5.113, "c": 5.552, "alpha": 91.16, "beta": 116.32, "gamma": 119.55}, "sites": [["Mn", "1a", 0, 0, 0], ["Fe", "1a", 0.4273, 0.7106, 0.1435], ["Ti", "1a", 0.0097, 0.5025, 0.5165], ["Ti", "1a", 0.4249, 0.2094, 0.6349], ["O", "1a", 0.214, 0.791, 0.3441], ["O", "1a", 0.2372, 0.9198, 0.8095], ["O", "1a", 0.4953, 0.5729, 0.8197], ["O", "1a", 0.5533, 0.4065, 0.3481], ["O", "1a", 0.8862, 0.3108, 0.8079], ["O", "1a", 0.9439, 0.1364, 0.3465]], "relaxed_in": "r²SCAN+U (U = 1.7 eV on Mn, 2.5 eV on Fe and 1.4 eV on Ti)", "starting_structure": "a calculated one from the Materials Project"}, "ground_state": {"method": "r²SCAN+U", "program": "dft", "energy_above_hull_meV_per_atom": 0, "magnetic_order": "antiferromagnetic"}, "notes_on_the_results": {"notes": ["Perturbation theory here doesn't take r²SCAN+U with spin, so the crystal was relaxed again in PBEsol+U, with a U of 3.5 eV on Fe and 3.9 eV on Mn. These results are for that crystal, and the structure that is given is the one from which it began. The new cell is 1.1% smaller, and its gap on the k-mesh is 2.03 eV.", "The second strongest line, at 497 cm⁻¹, is 84% as strong as the strongest, so a small error could make them change places.", "The Born charges, as means over directions and each element's atoms, are 2.65 for Mn, 2.58 for Fe, 5.06 for Ti and −2.56 for O.", "The lines are at their harmonic, transverse frequencies. Stability away from Γ wasn't calculated. Only some are described one by one, mostly the strongest. Intensities are areas, averaged over directions and for a mole of the formula as it's written. A relative one has the largest as 100. Only the main shares of the kinetic energy are given. A line with no motion named may still stretch bonds."]}, "run_times": {"this_property": ["PBEsol+U single point, 4 runs (20 atoms, spin-polarised): from 16 s (24 k-points, light settings) to 2.4 min (48 k-points) on 4 vCPUs (Intel Xeon), summing to 4.5 min.", "PBEsol+U single point (20 atoms, 192 k-points, spin-polarised): 2.3 min on 16 vCPUs (Intel Xeon).", "PBEsol+U search for the lowest filling of the orbitals, 2 runs (20 atoms, 12 k-points, spin-polarised, light settings): 15 to 43 s each on 4 vCPUs (Intel Xeon).", "PBEsol+U relaxation (20 atoms, 48 k-points, spin-polarised, 8 steps): 4.2 min on 16 vCPUs (AMD EPYC).", "PBEsol+U single point with band energies, 3 runs (20 atoms, 192 k-points, spin-polarised): from 1.9 min (bands at 69 k-points) to 1.9 min (bands at 132 k-points) on 16 vCPUs, summing to 5.6 min.", "PBEsol+U DFPT Γ-point phonons, permittivity and Born charges with their ground state (20 atoms, 72 k-points, 288-point k-mesh for the field's response in a reduced basis, spin-polarised): 48 min on 32 vCPUs (Intel Xeon).", "Together these used 29 vCPU-hours."]}}